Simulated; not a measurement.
{"formula": "MnFe", "space_group": "Pmmn", "property": "Bader charges", "method": {"name": "r²SCAN, with Bader's analysis of the density", "program": "our DFT code", "known_error": "In our tests on over 100 crystals, our DFT code's and VASP's mean charges of an element differed by 0.01 e in the median, and by about 0.3 e at most, in perchlorates, where our DFT code's match a calculation with all the electrons."}, "notes": ["A Bader charge is not an oxidation state: in a salt it's usually smaller, and in an alloy it also counts how the atoms share the space.", "Our own script averages the atoms' charges, and gives any maximum of the density on a bond between two like atoms of a non-metal or metalloid to those atoms.", "Electrons between the atoms, as in an electride, count as an atom's unless the density has a maximum there.", "The remaining notes are on the crystal's structure and ground state.", "r²SCAN puts the magnetic metals Cr, Fe and Co too low in energy beside many of their compounds, so one that has been made can seem unstable, most of all where that element is among its competing phases.", "r²SCAN can give a metal moments that are too large, or that the real one lacks, and can choose the wrong order.", "r²SCAN's large moments on Mn made several metals' volumes over 5% too large in our tests."], "caution": "The crystal's structure or ground state is in some doubt; see the notes after the results.", "structure": {"origin_choice": 2, "cell": {"a": 3.023, "b": 3.972, "c": 4.189}, "sites": [["Mn", "2a", 0.25, 0.25, 0.0199], ["Fe", "2b", 0.25, 0.75, 0.4942]], "relaxed_in": "r²SCAN", "starting_structure": "a calculated one from the Open Quantum Materials Database"}, "values": {"mean_charges_e": {"Mn": 0.14, "Fe": -0.14}, "mean_basin_volumes_Å3": {"Mn": 12.3, "Fe": 12.8}}, "ground_state": {"method": "r²SCAN", "program": "our DFT code", "energy_above_hull_meV_per_atom": 48, "magnetic_order": "antiferromagnetic"}, "notes_on_the_results": {"notes": ["The remaining notes are on the crystal's structure and ground state.", "The crystal's relaxation began in space group P-6m2 with 2 atoms in the primitive cell, and didn't keep that symmetry.", "Against the structure on which the magnetic orders were first compared, the lowest one's relaxation strains the crystal by up to 15.7% and shifts atoms by up to 0.40 Å."]}, "run_times": {"this_property": ["Our DFT code, r²SCAN single point with Bader charges (8 atoms, 3,072 k-points, spin-polarised): 60 s on 16 vCPUs (AMD EPYC)."]}}